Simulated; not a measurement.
{"formula": "Sr3Pt8Bi", "space_group": "R3m", "property": "orbital make-up of the electronic states", "method": {"name": "r²SCAN, with Löwdin's projections of the states", "program": "our DFT code", "known_error": "In our tests on 61 crystals, our DFT code and VASP agreed within 0.05 eV on a centre and 1 point on a share nine times in ten, but another choice of orbitals often changes a share by 10 to 60% of itself, and typically moves a centre by 0.1 eV, or by 0.3 for an early metal's d and 0.7 for a metal's p."}, "notes": ["Our DFT code projects the states on free atoms' orbitals, made orthogonal by Löwdin's method, and our own script averages over energy, so counts and shares are approximate.", "A shell's centre is the mean energy of the middle 80% of its filled states, over all its element's atoms, and its marks are the means around their 10% and 90% points. Its count includes its share of the bonds, so a formally empty shell has one too.", "Energies are from the Fermi level, and states are counted down to −12 eV, or −17 for Bi 6s and Bi 6p. A shell may have gaps between its marks, so its centre is a mean and needn't be a level. Weight in a distant band can pull a mark far out, and the centre too.", "Densities of states are of both spins, and are converged to about 5%, except beside narrow peaks and in dips. Those at the Fermi level are averaged over about 0.1 eV, so beside a steep edge they take in its tail.", "The rest of the states lies in shells that aren't named, such as most elements' outer s, or in no orbital, as between the atoms. Most metals' empty p shells aren't projected on, so their neighbours' counts and shares take in part of that weight.", "The empty d shell of Sr is projected on for the shares, and not for the counts.", "The d shell of Sr is wide enough to take in part of the neighbours' states, so its weight at the Fermi level can be too high.", "These states are calculated without spin–orbit coupling, which would split Bi 6p and Pt 5d."], "structure": {"cell": {"a": 5.538, "c": 26.852}, "sites": [["Sr", "3a", 0, 0, 0], ["Sr", "3a", 0, 0, 0.1275], ["Sr", "3a", 0, 0, 0.5089], ["Pt", "3a", 0, 0, 0.3128], ["Pt", "3a", 0, 0, 0.8144], ["Pt", "9b", 0.1652, 0.8348, 0.3983], ["Pt", "9b", 0.1661, 0.8339, 0.8974], ["Bi", "3a", 0, 0, 0.6404]], "relaxed_in": "r²SCAN", "starting_structure": "a calculated one from the Alexandria database"}, "values": {"filled_shells": {"Pt 5d": {"electrons_per_atom": 9.1, "centre_eV": -3.11, "lower_mark_eV": -5.1, "upper_mark_eV": -1.3}, "Bi 6s": {"electrons_per_atom": 1.9, "centre_eV": -11.27, "lower_mark_eV": -12.1, "upper_mark_eV": -3.9}, "Bi 6p": {"electrons_per_atom": 3.2, "centre_eV": -3.76, "lower_mark_eV": -6.1, "upper_mark_eV": -0.3}}, "states_at_the_fermi_level_per_eV_per_atom": 0.53, "mean_states_per_eV_per_atom_in_ranges_from_the_fermi_level": {"−1.5 to 0 eV": 0.64, "−0.3 to 0 eV": 0.59, "0 to 0.3 eV": 0.47, "0 to 1.5 eV": 0.43}, "shares_at_the_fermi_level_percent": {"Pt 5d": 58, "Bi 6p": 15, "Sr 4d": 10, "the rest": 17}, "states_at_the_fermi_level_per_eV_per_atom_of_its_element": {"Sr 4d": 0.22, "Pt 5d": 0.46, "Bi 6s": 0.013, "Bi 6p": 0.96}}, "ground_state": {"method": "r²SCAN", "program": "our DFT code", "energy_above_hull_meV_per_atom": 40, "magnetic_order": "none"}, "notes_on_the_results": {"notes": ["Within 1.5 eV of the Fermi level the density of states, per eV and atom and averaged over about 0.1 eV, is highest (1.17) at −1.35 eV. Within 1.5 eV of the Fermi level it is lowest (0.26) at +1.30 eV."]}, "run_times": {"this_property": ["Our DFT code, r²SCAN single point with density of states, 2 runs (12 atoms, 8×8×8 k-mesh, 14×14×14 k-mesh for the density of states): 89 s to 1.7 min each on 16 vCPUs (AMD EPYC).", "Of these, the runs added for the analysis of the shells (methods run: r²SCAN) used 24 vCPU-minutes.", "Of these, the runs added for the analysis of the Fermi level (methods run: r²SCAN) used 27 vCPU-minutes.", "A calculation may also rest on runs that weren't added for it."]}}